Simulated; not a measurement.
{"formula": "FrZnF3", "space_group": "Pm-3m", "property": "orbital make-up of the electronic states", "method": {"name": "r²SCAN, with Löwdin's projections of the states", "program": "our DFT code", "known_error": "In our tests on 61 crystals, our DFT code and VASP agreed within 0.05 eV on a centre and 1 point on a share nine times in ten, but another choice of orbitals often changes a share by 10 to 60% of itself, and typically moves a centre by 0.1 eV, or by 0.3 for an early metal's d and 0.7 for a metal's p."}, "notes": ["Our DFT code projects the states on free atoms' orbitals, made orthogonal by Löwdin's method, and our own script averages over energy, so counts and shares are approximate.", "A shell's centre is the mean energy of the middle 80% of its filled states, over all its element's atoms, and its marks are the means around their 10% and 90% points. Its count includes its share of the bonds, so a formally empty shell has one too.", "What a shell has below the lowest energy that is counted, as in the 2s bands of N, O and F, is left out, so its count can be short.", "In our tests against measurement (in arXiv:1505.05245 and arXiv:2007.11150), r²SCAN put the d states of Zn and Cd 1.6 to 3.2 eV too high.", "Energies are from the valence-band top, and states are counted down to −12 eV, or −17 for Zn 3d. A shell may have gaps between its marks, so its centre is a mean and needn't be a level. Weight in a distant band can pull a mark far out, and the centre too.", "The shares of the highest filled and the lowest empty state are means over any states that are degenerate with them. Those within 0.3 eV can differ, since a flatter band nearby can outweigh that state.", "The values leave out spin–orbit coupling.", "The remaining notes are on the crystal's structure and ground state.", "Nearly all the compounds of Fr from which the hull is built are copies of like elements' compounds, so a missing competing phase is likelier than usual.", "The gap of a halide in r²SCAN is typically 25 to 35% too narrow, by our tests.", "With spin–orbit coupling a gap in r²SCAN is usually too narrow, so it needn't be nearer the real one than the gap without."], "caution": "Some of these results are doubtful; see the notes after them.", "values": {"filled_shells": {"Zn 3d": {"electrons_per_atom": 10.0, "centre_eV": -3.52, "lower_mark_eV": -4.5, "upper_mark_eV": -1.7}, "F 2p": {"electrons_per_atom": 5.8, "centre_eV": -1.76, "lower_mark_eV": -4.3, "upper_mark_eV": -0.4}}, "shares_within_0.3_eV_of_the_valence_band_top_percent": {"F 2p": 68, "Zn 3d": 10, "the rest": 23}, "shares_within_0.3_eV_of_the_conduction_band_bottom_percent": {"F 2p": 2, "the rest": 98}, "shares_of_the_highest_filled_state_percent": {"F 2p": 63, "Zn 3d": 3, "the rest": 34}, "shares_of_the_lowest_empty_state_percent": {"the rest": 100}}, "structure": {"cell": {"a": 4.276}, "sites": [["Fr", "1a", 0, 0, 0], ["Zn", "1b", 0.5, 0.5, 0.5], ["F", "3c", 0, 0.5, 0.5]], "relaxed_in": "r²SCAN", "starting_structure": "a guess, made by putting other elements into another crystal's structure, with its cell estimated from like compounds, by learned potentials and a fit to DFT's volumes"}, "ground_state": {"method": "r²SCAN", "program": "our DFT code", "energy_above_hull_meV_per_atom": 80, "magnetic_order": "none"}, "notes_on_the_results": {"notes": ["The rest of the states lies in shells that aren't named, such as most elements' outer s, or in no orbital, as between the atoms. At the conduction-band bottom it is so large that the named shells are a poor description. Most metals' empty p shells aren't projected on, so their neighbours' counts and shares take in part of that weight."]}, "run_times": {"this_property": ["Our DFT code, r²SCAN single point with density of states (5 atoms, 6×6×6 k-mesh, 13×13×13 k-mesh for the density of states): 5 s on 4 vCPUs (AMD EPYC)."]}}